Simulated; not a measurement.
{"formula": "PbOs(PO4)2", "space_group": "C2/m", "property": "electric field gradients and quadrupole couplings", "method": {"name": "r²SCAN", "program": "dft", "known_error": "These runs use the DFT code's usual PAW data, as the ground state did."}, "notes": ["The gradients are for atoms at rest. Vzz is the tensor's principal value of largest size. A coupling is the size of eQVzz/h, for the isotope's tabulated quadrupole moment Q (Stone, IAEA, INDC(NDS)-0833, 2021). A site's number counts its element's sites in the structure's order.", "Spin–orbit coupling is left out, which can move the gradients at and beside Pb and Os. In our tests it moved some heavy elements' by next to nothing, and Bi's in Bi₂Se₃ by over half.", "We haven't compared a gradient at Pb and Os with measurement, so the known error doesn't cover it.", "The gradients are those of the magnetic state, whose order, uneven filling of the orbitals or slight distortion can give a site a gradient or an asymmetry that the structure's symmetry forbids. Where it makes a site's atoms differ, the largest is given. An NQR line leaves out the hyperfine field of that order, which would split it.", "The gradient at Os depends on how its open d shell is filled, which spin–orbit coupling, left out here, can change. In our tests on four salts of Fe with nearly degenerate d orbitals, the splittings were mostly 1.6 to 3 times too large.", "The remaining notes are on the crystal's structure and ground state.", "The magnetic orders were compared without spin–orbit coupling, which is strong on Os, and can change which is lowest.", "r²SCAN can choose the wrong magnetic order, or give one to a crystal that really has none."], "caution": "The crystal's structure or ground state is in some doubt; see the notes after the results.", "values": {"sites": {"Pb": {"Vzz_1e21_V_per_m2": -20.8, "asymmetry": 0.44}, "Os": {"Vzz_1e21_V_per_m2": -35.0, "asymmetry": 0.63, "Vzz_axis": "at 58° to its shortest bond (to O)", "isotope": "189Os", "quadrupole_coupling_size_MHz": 728, "highest_NQR_line_MHz": 387}, "P": {"Vzz_1e21_V_per_m2": -3.16, "asymmetry": 0.19}, "O1": {"Vzz_1e21_V_per_m2": 11.1, "asymmetry": 0.27, "isotope": "17O", "quadrupole_coupling_size_MHz": 6.88, "highest_NQR_line_MHz": 2.03}, "O2": {"Vzz_1e21_V_per_m2": 7.56, "asymmetry": 0.28, "isotope": "17O", "quadrupole_coupling_size_MHz": 4.68, "highest_NQR_line_MHz": 1.38}, "O3": {"Vzz_1e21_V_per_m2": 10.2, "asymmetry": 0.42, "isotope": "17O", "quadrupole_coupling_size_MHz": 6.31, "highest_NQR_line_MHz": 1.83}}}, "structure": {"cell": {"a": 8.039, "b": 5.218, "c": 7.553, "beta": 93.85}, "sites": [["Pb", "2a", 0, 0, 0], ["Os", "2c", 0, 0, 0.5], ["P", "4i", 0.3677, 0, 0.7128], ["O", "4i", 0.2408, 0, 0.5511], ["O", "4i", 0.3022, 0, 0.895], ["O", "8j", 0.0217, 0.2561, 0.303]], "relaxed_in": "r²SCAN", "starting_structure": "a calculated one from the Alexandria database"}, "ground_state": {"method": "r²SCAN", "program": "dft", "energy_above_hull_meV_per_atom": 17, "magnetic_order": "antiferromagnetic"}, "notes_on_the_results": {"notes": ["By Löwdin's projections in the DFT code, Os's d orbitals hold 5.91 electrons, and dxy + dx²−y² − (dxz + dyz)/2 − dz² is −0.46, with z along the axis of Vzz. These counts move charge from anions to cations, so they compare only between sites with like neighbours, and to about 0.03 electron. A positive imbalance makes Vzz more positive, but uneven p orbitals, which aren't counted, often outweigh it.", "The remaining notes are on the crystal's structure and ground state.", "Without a U, the gap in r²SCAN of a compound with moments on an open d shell can be several times too narrow."]}, "run_times": {"this_property": ["r²SCAN single point with electric field gradients (24 atoms, 128 k-points, spin-polarised): 58 s on 16 vCPUs (Intel Xeon).", "r²SCAN single point (24 atoms, 128 k-points, spin-polarised): 2.3 min on 16 vCPUs (Intel Xeon).", "Together these used 52 vCPU-minutes."]}}